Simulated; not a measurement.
{"formula": "Ba3Ni2Zn4", "space_group": "C2/m", "property": "relaxed structure and formation energy", "method": {"name": "r²SCAN", "program": "dft", "known_error": "On alloys and other crystals with few anions or none in our tests, it missed measured formation enthalpies by 0.05 eV per atom and volumes by 1.5% on average. Its competing phases and elements may have used any of our builds. Put on one zero, their energies agreed within 0.13 meV per atom in nine of ten, but about one magnetic run in fifty ended in another state."}, "notes": ["A learned potential took the relaxation's first steps, and DFT finished it. No distortion of lower symmetry was looked for, except any that an order of spins or orbitals brings, so the crystal may be unstable against one.", "The hull is built from a list of measured and predicted phases of these elements, in the same method. Most of those were relaxed by a learned potential and then loosely by DFT, which in a few left the potential's cell as it was.", "In our tests the cohesive energies of 22 transition metals missed by 0.4 eV per atom on average, and a compound carries its elements' errors in proportion.", "The states at the Fermi level are averaged over about 0.1 eV.", "A label such as Ba1 counts that element's sites, in the structure's order.", "The formation energy is relative to bcc Ba, ferromagnetic fcc Ni and hcp Zn.", "Our list of phases has no other structure of this formula, so none was compared."], "structure": {"cell": {"a": 11.746, "b": 4.262, "c": 9.642, "beta": 109.96}, "sites": [["Ba", "2a", 0, 0, 0], ["Ba", "4i", 0.4018, 0, 0.3147], ["Ni", "4i", 0.3123, 0, 0.6953], ["Zn", "4i", 0.1759, 0, 0.4319], ["Zn", "4i", 0.2713, 0, 0.9292]], "relaxed_in": "r²SCAN", "before_relaxation": {"source": "a calculated one from the Alexandria database", "space_group": "C2/m", "cell": {"a": 11.971, "b": 4.322, "c": 9.668, "beta": 110.12}, "sites": [["Ba", "2a", 0, 0, 0], ["Ba", "4i", 0.395, 0, 0.3137], ["Ni", "4i", 0.3175, 0, 0.6956], ["Zn", "4i", 0.1682, 0, 0.4313], ["Zn", "4i", 0.2735, 0, 0.9296]]}}, "values": {"formation_energy_eV_per_atom": -0.1, "energy_above_hull_meV_per_atom": 106, "cohesive_energy_eV_per_atom": 2.47, "band_gap_eV": 0.0, "states_at_fermi_level_per_eV_per_atom": 0.69, "unenhanced_sommerfeld_coefficient_mJ_per_K2_per_mol_of_atoms": 1.62, "density_g_per_cm3": 5.79, "volume_Å3_per_atom": 25.21, "magnetic_order": "none", "dimensions_of_bonding": 3, "is_polar": false, "nearest_neighbours_Å": {"Ni–Zn": 2.46, "Ba–Zn": 3.22}, "neighbours": {"Ba1": "8 Zn (4 at 3.31, 2 at 3.48 and 2 at 3.97 Å), 4 Ni at 3.69 Å and 6 Ba (4 at 4.18 and 2 at 4.26 Å)", "Ba2": "8 Zn at 3.22 to 3.70 Å, 3 Ni (2 at 3.27 and 1 at 3.39 Å) and 5 Ba (1 at 3.53, 2 at 4.18 and 2 at 4.26 Å) [1 more Ni at 4.15 Å]", "Ni": "4 Zn (1 at 2.46, 2 at 2.49 and 1 at 2.50 Å) and 5 Ba (2 at 3.27, 1 at 3.39 and 2 at 3.69 Å)", "Zn1": "3 Ni (2 at 2.49 and 1 at 2.50 Å), 2 Zn at 2.78 Å and 6 Ba at 3.22 to 3.97 Å", "Zn2": "1 Ni at 2.46 Å, 2 Zn at 2.67 Å and 6 Ba (4 at 3.31, 1 at 3.48 and 1 at 3.50 Å)"}, "lowest_mixture_of_other_formulas": [{"formula": "BaNi2Zn3", "space_group": "Cmcm", "share_of_atoms": 0.667, "formation_energy_eV_per_atom": -0.235, "structure_is_from": "OQMD"}, {"formula": "Ba2Zn", "space_group": "I4/mmm", "share_of_atoms": 0.333, "formation_energy_eV_per_atom": -0.149, "structure_is_from": "the Materials Project"}], "energy_above_that_mixture_meV_per_atom": 106}, "notes_on_the_results": {"notes": ["No lower state came from starting with parallel or opposed spins."]}, "run_times": {"relaxation_and_ground_state": ["The learned potential PET-OMat, first guess at the structure, which DFT may not use (9 atoms): 9 s on 4 vCPUs (AMD EPYC).", "r²SCAN single point, 4 runs (9 atoms): from 14 s (144 k-points, light settings) to 38 s (48 k-points, spin-polarised) on 4 vCPUs (Intel Xeon), summing to 95 s.", "r²SCAN single point, 9 runs: from 6 s (9 atoms, 144 k-points, spin-polarised, light settings) to 27 s (18 atoms, 72 k-points, spin-polarised, light settings) on 16 vCPUs, summing to 1.7 min.", "r²SCAN relaxation (9 atoms, 180 k-points, 5 steps): 11 s on 16 vCPUs (AMD EPYC).", "r²SCAN single point with band energies (9 atoms, 240 k-points, bands at 282 k-points): 85 s on 16 vCPUs (Intel Xeon).", "Together these used 60 vCPU-minutes."]}}